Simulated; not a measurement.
{"formula": "YGaS3", "space_group": "Ama2", "property": "point defect", "of": {"defect": "S vacancy", "site": ["S", "4b", 0.25, 0.0713, 0.7063]}, "method": {"name": "r²SCAN+rVV10 supercell at one k-point, searched from several starting structures in PBEsol, corrected for its size, and set against HSE06's band edges", "program": "VASP 6.6.1, with our DFT code for the band edges and the permittivity, and pydefect 0.10.1 for the correction", "known_error": "Seven anion vacancies' levels were 0.6 eV from measured ones on average; formation energies were 0.5 eV off for Schottky and Frenkel pairs, nearly all in halides, and a like calculation of neutral oxygen vacancies was 0.8 eV off."}, "notes": ["Charges from +2 to −2 were calculated, in a supercell of 50 atoms whose images lie 10.0 Å apart. There, at one mean-value k-point, away from Γ, VASP relaxed 13 defect structures with PBEsol, and then, with r²SCAN+rVV10, the best at each charge that the defect held. A relaxation stops, often at its first step in the second functional, once it is predicted to gain under 4 meV more in the first or 8 meV in the second, and that gain is counted. One that runs out of steps may have up to 50 meV left. The size correction (after Kumagai and Oba) uses a static permittivity of 5.8 to 11.4 by axis. Of three sites it is on the one that is lowest at a charge of +2, by 0.82 and 0.84 eV in PBEsol. Its other charges were started only there, and on another site its levels may differ.", "The remaining notes are on the crystal's structure and ground state.", "The gap in r²SCAN+rVV10 is typically 20 to 30% too narrow, by our tests."], "caution": "Some of these results are doubtful; see the notes after them.", "structure": {"cell": {"a": 3.861, "b": 20.722, "c": 6.328}, "sites": [["Y", "4b", 0.25, 0.1698, 0], ["Ga", "4b", 0.25, 0.3834, 0.0646], ["S", "4b", 0.25, 0.0713, 0.7063], ["S", "4b", 0.25, 0.2822, 0.2301], ["S", "4b", 0.25, 0.39, 0.7133]], "relaxed_in": "r²SCAN+rVV10", "starting_structure": "a calculated one from the Alexandria database"}, "values": {"host_band_gap_eV": 2.85, "stable_charges": [2, 0, -1, -2], "transition_levels": [{"charges": "+2/0", "above_valence_band_eV": 1.74, "below_conduction_band_eV": 1.1}, {"charges": "0/-1", "above_valence_band_eV": 2.21, "below_conduction_band_eV": 0.63}, {"charges": "-1/-2", "above_valence_band_eV": 2.36, "below_conduction_band_eV": 0.48}], "formation_energy_with_fermi_level_at_valence_band_top_eV": {"+2": -1.15, "+1": 0.72, "0": 2.34, "-1": 4.55, "-2": 6.91}, "formation_energy_with_fermi_level_in_mid_gap_eV": 1.69, "growth_for_these_energies": {"favours_the_defect": "most", "chemical_potentials_from_elements_at_0_K_eV": {"S": -0.98}, "in_equilibrium_with": ["the phases into which the crystal would decompose, in its place", "solid Ga₂S₃ from the Materials Project", "solid GaS from the Materials Project"]}, "opposite_growth": {"chemical_potentials_from_elements_at_0_K_eV": {"S": -0.02}, "in_equilibrium_with": ["the phases into which the crystal would decompose, in its place", "solid Ga₂S₃ from the Materials Project", "solid Y₃GaS₆ from the Materials Project", "solid YS₂ (structure by analogy)"], "adds_to_formation_energy_eV": 0.96}, "unpaired_electrons": {"+2": 0, "0": 0, "-1": 1, "-2": 0}, "capture_of_a_carrier": {"charge_before": 0, "captures": "hole", "zero_phonon_line_eV": 1.61, "relaxation_energy_eV": 1.3, "mean_phonon_energy_meV": 18, "huang_rhys_factor": 71.5, "classical_barrier_to_nonradiative_capture_eV": 0.02, "emission_peak_if_radiative_eV": null, "emission_width_at_300_K_eV": null}}, "ground_state": {"method": "r²SCAN+rVV10", "program": "our DFT code", "energy_above_hull_meV_per_atom": 63, "magnetic_order": "none"}, "notes_on_the_results": {"notes": ["Aligned by the mean electrostatic potential, HSE06's valence-band top lies 0.38 eV below r²SCAN+rVV10's, and its conduction-band bottom 0.24 eV above r²SCAN+rVV10's, whose gap is 2.22 eV with the supercell's settings. Unless it is said below, a deep level stays put while those edges move, so its depth changes by that edge's shift.", "The level (+2/0) takes more than one electron at once (negative U), and there the charge +1 lies 0.13 eV higher.", "At a charge of +2, its 2 nearest Ga (at first 2.33 Å away) move about 0.75 Å outwards, and its nearest Y (at first 2.76 Å away) moves about 0.25 Å outwards. At a charge of 0, its 2 nearest Ga (at first 2.33 Å away) move about 0.25 Å inwards, and its nearest Y (at first 2.76 Å away) moves about 0.15 Å outwards. At a charge of −1, with one unpaired electron and 47% of the atoms' spin on two Ga, its 2 nearest Ga (at first 2.33 Å away) move about 0.3 Å inwards, and its nearest Y (at first 2.76 Å away) moves about 0.1 Å inwards. At a charge of −2, its 2 nearest Ga (at first 2.33 Å away) move about 0.35 Å inwards, and its nearest Y (at first 2.76 Å away) moves about 0.3 Å inwards.", "These energies put the crystal 63 meV per atom above its competing phases of other formulas, so it is taken as level with them, which narrows the chemical potentials' range or fixes them.", "At a charge of 0 the defect can capture a hole from the valence-band top, which frees 1.61 eV. The atoms then move, by 16.1 amu^½ Å in mass-weighted distance, and give 1.30 eV to phonons, so the emission peaks at 0.32 eV. Of that relaxation, 0.15 eV is the correction for the cell's size, mostly for the ions' polarisation beyond it. The motion and its forces are only those within the cell. By the forces that set off that motion, the phonons' mean energy is 18 meV, and so the Huang–Rhys factor is 72. That makes the band 0.36 eV wide at half its height in the cold, and 0.62 eV at 300 K. The two states' parabolas cross 0.02 eV up, which is the classical barrier to capture without light. Any error in HSE06's gap passes into these energies. This capture is at the level (+1/0), 1.61 eV above the valence-band top and 1.23 eV below the conduction-band bottom. That isn't among the levels above, since the state at a charge of +1 misses being stable by 0.13 eV where it comes nearest. In that state, with one unpaired electron and 56% of the atoms' spin on one Ga and one Y, one Ga atom nearby moves 1.3 Å away from the site, and then has 3 S at 2.25 to 2.34 Å, while one other Ga atom moves 0.8 Å away from the site. Stiff modes rule the phonons' mean energy, so the Huang–Rhys factor is a lower bound. By these energies so much of what the capture frees goes to phonons that it would hardly give light, so its peak and width are only for information. In our tests in GaN, this method's emission peaks were 0.15 to 0.9 eV too low.", "With the Fermi level less than 0.58 eV above the valence-band top its energy is below zero, so it would form until it had pushed the Fermi level back. No growth is in equilibrium with so unstable a crystal. Its own atoms' chemical potentials are on average 0.06 eV higher than those that are used, and one element's may be many times that, which would shift the formation energies, but not the levels.", "The charge −1 is stable by only 0.08 eV, which is within this method's error, so it may not be stable at all. Only the nearest neighbours are listed, so longer bonds may be left out. HSE06 often makes so wide a gap too narrow, by a few tenths of an eV or, in the widest, by over 2 eV, so levels may lie further from one edge or both than is given, and one just inside the true gap may be missed. The edges' error also passes into the formation energies of charged states, and of those with a shallow or localised carrier."]}, "run_times": {"this_property": ["Our DFT code, r²SCAN single point, 2 runs (10 atoms): 8 s (36 k-points) and 15 s (144 k-points) on 4 vCPUs (AMD EPYC).", "Our DFT code, r²SCAN single point with band energies, 2 runs (10 atoms, 36 k-points): 12 s (bands at 9 k-points) and 25 s (bands at 61 k-points) on 4 vCPUs (AMD EPYC).", "Our DFT code, HSE06 single point with band energies (10 atoms, 36 k-points, bands at 1 k-point): 29 s on 16 vCPUs (AMD EPYC).", "Our DFT code, r²SCAN single point with band energies (10 atoms, 72 k-points, bands at 4 k-points): 17 s on 4 vCPUs (Intel Xeon).", "Our DFT code, r²SCAN DFPT Γ-point phonons, permittivity and Born charges with their ground state (10 atoms, 60 k-points, further k-points of its own for the field's response): 22 s on 16 vCPUs (AMD EPYC).", "pydefect, finite-size charge corrections, 17 runs: 2 to 3 s each on 4 vCPUs, summing to 36 s.", "Its runs, timed or not, include those on the perfect crystal, and any on an element, but not those behind its hull of competing phases."]}}